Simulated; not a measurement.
{"formula": "K2Mn2C12O12·2H2O", "space_group": "P2_1/c", "property": "orbital make-up of the electronic states", "method": {"name": "r²SCAN+rVV10, with Löwdin's projections of the states", "program": "our DFT code", "known_error": "In our tests on 61 crystals, our DFT code and VASP agreed within 0.05 eV on a centre and 1 point on a share nine times in ten, but another choice of orbitals often changes a share by 10 to 60% of itself, and typically moves a centre by 0.1 eV, or by 0.3 for an early metal's d and 0.7 for a metal's p."}, "notes": ["Our DFT code projects the states on free atoms' orbitals, made orthogonal by Löwdin's method, and our own script averages over energy, so counts and shares are approximate.", "A shell's centre is the mean energy of the middle 80% of its filled states, over all its element's atoms, and its marks are the means around their 10% and 90% points. Its count includes its share of the bonds, so a formally empty shell has one too.", "Energies are from the valence-band top, and states are counted down to −12 eV, or −17 for K 3p. A shell may have gaps between its marks, so its centre is a mean and needn't be a level. Weight in a distant band can pull a mark far out, and the centre too.", "The shares of the highest filled and the lowest empty state are means over any states that are degenerate with them. Those within 0.3 eV can differ, since a flatter band nearby can outweigh that state.", "The rest of the states lies in shells that aren't named, such as most elements' outer s, or in no orbital, as between the atoms. Most metals' empty p shells aren't projected on, so their neighbours' counts and shares take in part of that weight.", "The remaining notes are on the crystal's structure and ground state.", "Without a U, the gap in r²SCAN+rVV10 of a compound with moments on an open d shell can be several times too narrow.", "r²SCAN+rVV10 can choose the wrong magnetic order, or give one to a crystal that really has none."], "caution": "Some of these results are doubtful; see the notes after them.", "values": {"filled_shells": {"K 3p": {"electrons_per_atom": 6.0, "centre_eV": -13.24, "lower_mark_eV": -13.3, "upper_mark_eV": -13.2}, "Mn 3d": {"electrons_per_atom": 5.2, "centre_eV": -1.8, "lower_mark_eV": -5.0, "upper_mark_eV": -0.2}, "H 1s": {"electrons_per_atom": 0.4, "centre_eV": -9.24, "lower_mark_eV": -9.9, "upper_mark_eV": -6.2}, "C 2p": {"electrons_per_atom": 2.1, "centre_eV": -6.67, "lower_mark_eV": -10.4, "upper_mark_eV": -2.5}, "O 2p": {"electrons_per_atom": 4.8, "centre_eV": -5.08, "lower_mark_eV": -9.0, "upper_mark_eV": -2.4}}, "shares_within_0.3_eV_of_the_valence_band_top_percent": {"Mn 3d": 63, "O 2p": 27, "C 2p": 5, "the rest": 5}, "shares_within_0.3_eV_of_the_conduction_band_bottom_percent": {"C 2p": 72, "O 2p": 21, "Mn 3d": 2, "the rest": 4}, "shares_of_the_highest_filled_state_percent": {"Mn 3d": 62, "O 2p": 29, "C 2p": 5, "the rest": 5}, "shares_of_the_lowest_empty_state_percent": {"C 2p": 71, "O 2p": 21, "Mn 3d": 4, "the rest": 5}}, "structure": {"cell": {"a": 8.354, "b": 10.812, "c": 9.303, "beta": 118.49}, "sites": [["K", "4e", 0.1153, 0.1746, 0.1238], ["Mn", "4e", 0.4161, 0.5967, 0.6825], ["H", "4e", 0.3724, 0.1132, 0.4796], ["H", "4e", 0.4154, 0.2522, 0.524], ["C", "4e", 0.0529, 0.5618, 0.9], ["C", "4e", 0.1162, 0.6167, 0.7872], ["C", "4e", 0.1212, 0.0108, 0.6685], ["C", "4e", 0.173, 0.5536, 0.0674], ["C", "4e", 0.2441, 0.0314, 0.8487], ["C", "4e", 0.3443, 0.6286, 0.1325], ["O", "4e", 0.0355, 0.7067, 0.7002], ["O", "4e", 0.2051, 0.522, 0.4479], ["O", "4e", 0.2473, 0.5557, 0.7873], ["O", "4e", 0.3242, 0.7346, 0.0702], ["O", "4e", 0.3733, 0.1074, 0.8873], ["O", "4e", 0.3879, 0.1744, 0.5615], ["O", "4e", 0.4938, 0.587, 0.2417]], "relaxed_in": "r²SCAN+rVV10", "starting_structure": "a measured one from the Crystallography Open Database"}, "ground_state": {"method": "r²SCAN+rVV10", "program": "our DFT code", "energy_above_hull_meV_per_atom": 127, "magnetic_order": "antiferromagnetic"}, "notes_on_the_results": {"notes": ["What a shell has below the lowest energy that is counted, as in the 2s bands of N, O and F, is left out, so its count can be short. That limit may run through a band here, so the marks and centres of C 2p may depend on it.", "The highest energy at which K 3p holds most of the states is −13.16 eV, with no empty range between that and the next filled states."]}, "run_times": {"this_property": ["Our DFT code, r²SCAN+rVV10 single point with density of states (68 atoms, 36 k-points, 280-point k-mesh for the density of states, spin-polarised): 19 min on 16 vCPUs (AMD EPYC)."]}}